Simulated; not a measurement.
{"formula": "Zr5Sb3", "space_group": "P6_3/mcm", "property": "phonon-limited electrical resistivity", "method": {"name": "An attempt at harmonic phonons and their coupling to the electrons by linear response in r²SCAN, without spin–orbit coupling", "program": "dft", "known_error": "In our tests, several metals that have been made had an imaginary phonon in PBEsol, and of the 48 that didn't, three had one in r²SCAN."}, "notes": ["The run wasn't on the structure given, but on the one to which it relaxes again in r²SCAN without moments.", "The remaining notes are on the crystal's structure and ground state.", "A real form can lie above another if it is made at high pressure or temperature. DFT can also misrank two forms, as r²SCAN puts rutile above anatase, and hcp Co above bcc."], "caution": "The crystal's structure or ground state is in some doubt; see the notes after the results.", "structure": {"cell": {"a": 8.499, "c": 5.773}, "sites": [["Zr", "4d", "1/3", "2/3", 0], ["Zr", "6g", 0.2551, 0, 0.25], ["Sb", "6g", 0.6138, 0, 0.25]], "relaxed_in": "r²SCAN", "starting_structure": "a calculated one from the Materials Project"}, "values": {"resistivity_300K_microohm_cm": null}, "ground_state": {"method": "r²SCAN", "program": "dft", "energy_above_hull_meV_per_atom": 21, "magnetic_order": "ferromagnetic", "kind_of_order_is_decided_in_this_method": false}, "notes_on_the_results": {"notes": ["No value is given. The ground state has moments, which a run in PBEsol didn't keep, and this calculation is of the crystal without them.", "In r²SCAN it has an imaginary harmonic phonon, of 4.2i meV at q = (0.5, 0, 0) in the reciprocal axes of the cell that is given. The crystal may distort, or be held by its atoms' own motion, or the functional may be wrong. A mode this small can also come from too few k-points. In that phonon, Zr has 72% of the atoms' mean square displacement and Sb 28%. That displacement is 100% in the plane of a and b. Of the mean square motion between Zr and its nearest neighbours (Sb and Zr), 7% is along the bonds and the rest across them.", "The remaining notes are on the crystal's structure and ground state.", "Another structure of this formula, one from the Materials Project in space group Pnma, lies 9 meV per atom below the crystal.", "The magnetic order is undecided, since the lowest states are too close to rank with confidence. DFT often gives a metal weak moments that the real one lacks, so this one's may not be real."]}, "run_times": {"this_property": ["r²SCAN single point, 2 runs (16 atoms): 11 s (36 k-points) and 26 s (324 k-points) on 4 vCPUs (AMD EPYC).", "r²SCAN relaxation (16 atoms, 175 k-points, 4 steps): 10 s on 16 vCPUs (AMD EPYC).", "r²SCAN DFPT electron–phonon coupling with its ground state, Boltzmann resistivity and Eliashberg equations, stopped early after an imaginary phonon (16 atoms, 6×6×6 k-mesh, 2×2×2 q-mesh): 6.7 min on 60 vCPUs (Intel Xeon).", "Together these used 6.8 vCPU-hours."]}}